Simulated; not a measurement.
{"formula": "Ba6AuP", "space_group": "P-31c", "property": "magnetic ground state among collinear orders", "method": {"name": "r²SCAN", "program": "dft", "known_error": "On metals with no moment on V to Ni or in an f shell in our tests, it told rightly whether a magnet has a net moment or is an antiferromagnet in 4 of 7, gave moments to 7 of 18 that have no magnetic order, and made weak magnets' moments several times too large. Its competing phases and elements may have used any of our builds. Put on one zero, their energies agreed within 0.13 meV per atom in nine of ten, but about one magnetic run in fifty ended in another state."}, "notes": ["The moments are spins alone, and a site's is that within a sphere whose radius is about 0.4 of its atom's shortest bond.", "The values with spin–orbit coupling rest on a further run, with no atom moved and the spins started along c. All the others leave it out.", "r²SCAN can give a metal moments that are too large, or that the real one lacks, and can choose the wrong order."], "caution": "Some of these results are doubtful; see the notes after them.", "values": {"magnetic_order": "ferromagnetic", "kind_of_order_is_decided_in_this_method": false, "net_moment_μB_per_formula_unit": 0.09, "magnetisation_T": 0.003, "site_moments_μB": {"Au": -0.08}, "spin_polarisation_at_fermi_level_percent": -24, "with_spin_orbit": {"net_spin_moment_μB_per_formula_unit": 0.2}, "without_it_on_the_same_k_points": {"net_spin_moment_μB_per_formula_unit": 0.11}, "list_of_orders": [{"order": "parallel spins", "energy_meV_per_magnetic_atom": 0}, {"order": "no moments", "energy_meV_per_magnetic_atom": 166}]}, "structure": {"cell": {"a": 8.005, "c": 15.366}, "sites": [["Ba", "12i", 0.0046, 0.3229, 0.1237], ["Au", "2c", "1/3", "2/3", 0.25], ["P", "2b", 0, 0, 0]], "relaxed_in": "r²SCAN", "starting_structure": "a calculated one from the Alexandria database"}, "ground_state": {"method": "r²SCAN", "program": "dft", "energy_above_hull_meV_per_atom": null}, "notes_on_the_results": {"notes": ["By their coarse meshes of k-points, the list's energies can be several meV off.", "The polarisation is averaged over about 0.1 eV, and is negative since it favours the minority spin.", "The magnetic order is undecided, since no order with opposed spins was tried. The values are for parallel spins.", "This is the lowest state found from two collinear starts. The list's distances and energies, per Au, are from rougher runs with fewer k-points, on the structure relaxed from parallel spins. With the two compared states relaxed and with the full k-points, the best other state lies 157 meV per Au higher."]}}